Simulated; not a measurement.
{"formula": "ErAu", "space_group": "Pm-3m", "property": "surface energy and work function", "of": {"face": "(1 0 0)", "termination": "half a plane of Au, with Er at 1.77 Å beneath it as cut"}, "method": {"name": "r²SCAN on a slab", "program": "our DFT code", "known_error": "In our r²SCAN tests, work functions were 0.2 eV too low on average and up to 0.7 (37 faces of 16 crystals), and five elements' mean surface energies within 21% of measurement; compounds' are untested."}, "notes": ["The surface stress is rough: in our test on one face of a metal, it went from 0.8 to 1.9 N/m with the mesh and the thickness.", "The cut leaves half of one plane on each side, and a face that ends in a whole plane can have very different values.", "The cut breaks 32.0 Er–Au (3.06 Å), 24.0 Au–Au (3.54 Å) and 8.0 Er–Er (3.54 Å) bonds per nm², for the two new faces together.", "The slab is bare and stoichiometric. A learned potential (PET-OMat) chose its cut and starting positions, from which r²SCAN relaxed it. A reconstruction may have been missed, and no other thickness was tried.", "The values leave out spin–orbit coupling.", "The remaining notes are on the crystal's structure and ground state.", "A real form can lie above another if it is made at high pressure or temperature. DFT can also misrank two forms, as r²SCAN puts rutile above anatase, and hcp Co above bcc.", "Er is calculated as trivalent, with its 4f electrons held in the core, so their moment and levels are left out. Its PAW file is pslibrary's, regenerated with an added f projector that was set by agreement with VASP.", "The ground state's values with spin–orbit coupling are our DFT code's without it, plus the changes that VASP finds in r²SCAN, since our DFT code can't add it with our PAW files that hold 4f electrons in the core."], "values": {"surface_energy_J_per_m2": 1.3, "work_function_eV": 4.13, "tensile_surface_stress_averaged_over_directions_N_per_m": 0.4, "outer_atoms_move_out_from_slab_middle_A": {"Au": -0.28}}, "structure": {"cell": {"a": 3.537}, "sites": [["Er", "1a", 0, 0, 0], ["Au", "1b", 0.5, 0.5, 0.5]], "relaxed_in": "r²SCAN", "starting_structure": "a measured one from the Crystallography Open Database", "slab": {"atoms": 16, "thickness_A": 14.1, "surface_cell": {"a": 5.0, "b": 5.0, "gamma": 90.0}}}, "ground_state": {"method": "r²SCAN", "program": "our DFT code", "energy_above_hull_meV_per_atom": 32, "magnetic_order_without_4f_moments": "none"}, "notes_on_the_results": {"notes": ["Another cut of this face gives 1.47 J/m², as the mean of its two sides.", "The remaining notes are on the crystal's structure and ground state.", "The crystal lies 32 meV per atom above another structure of this formula, one from the Materials Project in space group Cmcm."]}, "run_times": {"this_property": ["The learned potential PET-OMat, first guess at the structure, which DFT may not use (2 atoms): 8 s on 4 vCPUs (Intel Xeon).", "The learned potential PET-OMat, screening and relaxations of candidate slabs, 3 runs (at most 112 atoms): from 17 s (1 face) to 42 s (7 faces) on 16 vCPUs, summing to 79 s.", "Our DFT code, r²SCAN relaxation in a fixed cell, 4 runs (cell with vacuum): from 18 s (16 atoms, 64 k-points, 4 steps) to 65 s (32 atoms, 40 k-points, 6 steps) on 16 vCPUs (AMD EPYC), summing to 2.2 min.", "Our DFT code, r²SCAN relaxation in a fixed cell (8 atoms, 121 k-points, cell with vacuum, 4 steps): 27 s on 4 vCPUs (AMD EPYC).", "Our DFT code, r²SCAN single point, 3 runs (cell with vacuum): from 13 s (16 atoms, 121 k-points) to 51 s (32 atoms, 77 k-points) on 16 vCPUs (AMD EPYC), summing to 84 s.", "Our DFT code, r²SCAN single point, 7 runs: from 12 s (2 atoms, 4,864 k-points) to 58 s (4 atoms, 2,464 k-points) on 4 vCPUs (AMD EPYC), summing to 3.5 min.", "Together these used 95 vCPU-minutes.", "These runs were for 5 cuts of its faces together."]}}